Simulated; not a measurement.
{"formula": "VNi4Pd", "space_group": "F-43m", "property": "relaxed structure and formation energy", "method": {"name": "r²SCAN", "program": "dft", "known_error": "On magnetic metals in our tests, it missed measured formation enthalpies by 0.08 eV per atom and volumes by 2% on average. Its competing phases and elements may have used any of our builds. Put on one zero, their energies agreed within 0.13 meV per atom in nine of ten, but about one magnetic run in fifty ended in another state."}, "notes": ["A learned potential took the relaxation's first steps, and DFT finished it. No distortion of lower symmetry was looked for, except any that an order of spins or orbitals brings, so the crystal may be unstable against one.", "The hull is built from a list of measured and predicted phases of these elements, in the same method. Most of those were relaxed by a learned potential and then loosely by DFT, which in a few left the potential's cell as it was.", "In our tests the cohesive energies of 22 transition metals missed by 0.4 eV per atom on average, and a compound carries its elements' errors in proportion.", "The states at the Fermi level are averaged over about 0.1 eV.", "The formation energy is relative to bcc V, ferromagnetic fcc Ni and fcc Pd (ferromagnetic in r²SCAN, unlike the real metal; the moments lower that metal by about 10 meV per Pd atom).", "Our list of phases has no other structure of this formula, so none was compared."], "caution": "Some of these results are doubtful; see the notes after them.", "structure": {"cell": {"a": 6.537}, "sites": [["V", "4a", 0, 0, 0], ["Ni", "16e", 0.6251, 0.6251, 0.6251], ["Pd", "4c", 0.25, 0.25, 0.25]], "relaxed_in": "r²SCAN", "before_relaxation": {"source": "a calculated one from the Alexandria database", "space_group": "F-43m", "cell": {"a": 6.603}, "sites": [["V", "4a", 0, 0, 0], ["Ni", "16e", 0.6252, 0.6252, 0.6252], ["Pd", "4c", 0.25, 0.25, 0.25]]}}, "values": {"formation_energy_eV_per_atom": -0.089, "energy_above_hull_meV_per_atom": 75, "cohesive_energy_eV_per_atom": 4.65, "band_gap_eV": 0.0, "states_at_fermi_level_per_eV_per_atom": 0.57, "unenhanced_sommerfeld_coefficient_mJ_per_K2_per_mol_of_atoms": 1.35, "density_g_per_cm3": 9.32, "volume_Å3_per_atom": 11.64, "magnetic_order": "ferrimagnetic", "kind_of_order_is_decided_in_this_method": false, "net_moment_μB_per_formula_unit": 0.86, "dimensions_of_bonding": 3, "is_polar": false, "nearest_neighbours_Å": {"Ni–Ni": 2.31, "Ni–Pd": 2.71, "V–Ni": 2.71}, "neighbours": {"V": "12 Ni at 2.71 Å and 4 Pd at 2.83 Å", "Ni": "6 Ni at 2.31 Å, 3 V at 2.71 Å and 3 Pd at 2.71 Å [icosahedron]", "Pd": "12 Ni at 2.71 Å and 4 V at 2.83 Å"}, "lowest_mixture_of_other_formulas": [{"formula": "VNi3", "space_group": "I4/mmm", "share_of_atoms": 0.533, "formation_energy_eV_per_atom": -0.223, "structure_is_from": "the Materials Project"}, {"formula": "Ni", "share_of_atoms": 0.267}, {"formula": "VPd5", "space_group": "Cmmm", "share_of_atoms": 0.2, "formation_energy_eV_per_atom": -0.224, "structure_is_from": "Alexandria"}], "energy_above_that_mixture_meV_per_atom": 75}, "notes_on_the_results": {"notes": ["The magnetic order is undecided, since the lowest states are too close to rank with confidence. DFT often gives a metal weak moments that the real one lacks, so this one's may not be real."]}, "run_times": {"relaxation_and_ground_state": ["The learned potential PET-OMat, first guess at the structure, which DFT may not use (6 atoms): 9 s on 4 vCPUs (Intel Xeon).", "r²SCAN single point, 2 runs (spin-polarised): 28 s (6 atoms, 5×5×5 k-mesh) and 5.7 min (12 atoms, 256 k-points, light settings) on 4 vCPUs (Intel Xeon).", "r²SCAN relaxation, 2 runs (6 atoms, 8×8×8 k-mesh, spin-polarised): 24 s (4 steps) and 29 s (5 steps) on 4 vCPUs (Intel Xeon).", "r²SCAN single point, 10 runs: from 6 s (6 atoms, 8×8×8 k-mesh, light settings) to 77 s (12 atoms, 256 k-points, spin-polarised, light settings) on 4 vCPUs (Intel Xeon), summing to 5.1 min.", "r²SCAN single point (12 atoms, 256 k-points, spin-polarised, light settings): 28 s on 16 vCPUs (Intel Xeon).", "r²SCAN single point with band energies (6 atoms, 11×11×11 k-mesh, bands at 108 k-points, spin-polarised): 51 s on 4 vCPUs (Intel Xeon).", "Together these used 60 vCPU-minutes."]}}